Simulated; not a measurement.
{"formula": "Cd4Te3S", "space_group": "Pmm2", "property": "Seebeck coefficient against doping and temperature", "of": {"carriers": "electrons"}, "method": {"name": "Boltzmann equation at a constant relaxation time, on HSE06's bands with spin–orbit coupling, as our own script fitted them to its levels and r²SCAN's", "program": "The DFT code and BoltzTraP2 26.3.1", "known_error": "In our tests on 16 doped crystals with gaps under 1 eV in r²SCAN, it missed 66 measured coefficients by 20 μV/K in the median, and nine in ten by under 70. Our checks add no k-points between the lines that a note describes, so a value can occasionally be off by several times what they show, above all where many bands cross near an edge, as in a supercell."}, "notes": ["Each mass is that of one parabolic band with as many electrons and the same conductivity or Seebeck coefficient.", "The values without an axis are for grains of all orientations side by side.", "While one sign of carrier conducts, the coefficient depends on how the relaxation time changes with energy, and not on its length. The second set of values has scattering in proportion to the density of states, which in doped crystals missed measurements by more, nearly always falling short, and sometimes had the wrong sign.", "The highest power factor is sought among the dopings of 10¹⁷ to 10²¹ per cm³ that give the coefficient the carriers' own sign, and leave the Fermi level within 0.5 eV of the gap.", "Doping only moves the Fermi level in the static crystal's bands, which is crude at 10²¹ per cm³. Phonon drag and polarons are left out, and whether the crystal can be so doped or so heated isn't calculated.", "The remaining notes are on the crystal's structure and ground state.", "Without spin–orbit coupling, a narrow gap in r²SCAN+rVV10 of a compound of Sb, Te, Hg or Tl can be too wide as well as too narrow.", "With spin–orbit coupling a gap in r²SCAN+rVV10 is usually too narrow, so it needn't be nearer the real one than the gap without."], "caution": "Some of these results are doubtful; see the notes after them.", "values": {"net_doping_per_cm3": [1e+18, 1e+19, 1e+20, 1e+21], "seebeck_coefficient_microvolt_per_K": {"300 K": [-220, -75, -21, null], "600 K": [-310, -137, -43, null], "900 K": [-368, -184, -65, null]}, "seebeck_coefficient_with_scattering_by_density_of_states_microvolt_per_K": {"300 K": [-172, -41, -3, null], "600 K": [-254, -86, -7, null], "900 K": [-305, -124, -14, null]}, "seebeck_coefficient_by_axis_microvolt_per_K": {"a": {"300 K": [-220, -75, -22, null], "600 K": [-310, -136, -44, null], "900 K": [-367, -184, -66, null]}, "b": {"300 K": [-220, -75, -21, null], "600 K": [-310, -137, -43, null], "900 K": [-368, -184, -64, null]}, "c": {"300 K": [-220, -76, -21, null], "600 K": [-311, -138, -43, null], "900 K": [-369, -185, -65, null]}}, "conductivity_over_relaxation_time_1e18_per_ohm_m_s": {"300 K": [0.23, 2.0, 13, null], "600 K": [0.21, 1.9, 13, null], "900 K": [0.19, 1.8, 12, null]}, "conductivity_over_relaxation_time_by_axis_1e18_per_ohm_m_s": {"a": {"300 K": [0.23, 2.0, 13, null], "600 K": [0.21, 1.9, 13, null], "900 K": [0.19, 1.8, 12, null]}, "b": {"300 K": [0.23, 2.0, 13, null], "600 K": [0.21, 1.9, 13, null], "900 K": [0.19, 1.8, 12, null]}, "c": {"300 K": [0.23, 2.1, 14, null], "600 K": [0.21, 2.0, 13, null], "900 K": [0.2, 1.8, 13, null]}}, "undoped_seebeck_coefficient_microvolt_per_K": {"600 K": -606, "900 K": -423}, "undoped_seebeck_coefficient_with_scattering_by_density_of_states_microvolt_per_K": {"600 K": -965, "900 K": -650}, "undoped_seebeck_coefficient_by_axis_microvolt_per_K": {"a": {"600 K": -247, "900 K": -194}, "b": {"600 K": -957, "900 K": -646}, "c": {"600 K": -755, "900 K": -505}}, "undoped_conductivity_over_relaxation_time_1e18_per_ohm_m_s": {"600 K": 4e-05, "900 K": 0.0032}, "undoped_conductivity_over_relaxation_time_by_axis_1e18_per_ohm_m_s": {"a": {"600 K": 4.9e-05, "900 K": 0.0038}, "b": {"600 K": 3.4e-05, "900 K": 0.0027}, "c": {"600 K": 3.8e-05, "900 K": 0.0031}}, "undoped_carriers_of_each_sign_per_cm3": {"600 K": 150000000000000.0, "900 K": 1.4e+16}, "fermi_level_above_the_conduction_band_bottom_eV": {"300 K": [0.01, 0.13, 0.49, null], "600 K": [-0.05, 0.11, 0.48, null], "900 K": [-0.13, 0.08, 0.47, null]}, "conductivity_mass_in_electron_masses": {"300 K": [0.12, 0.14, 0.22, null], "600 K": [0.14, 0.15, 0.22, null], "900 K": [0.15, 0.16, 0.23, null]}, "seebeck_mass_in_electron_masses": {"300 K": [0.11, 0.12, 0.15, null], "600 K": [0.12, 0.12, 0.16, null], "900 K": [0.13, 0.13, 0.16, null]}, "highest_power_factor_over_relaxation_time_1e10_W_per_m_K2_s": {"300 K": 1.3, "600 K": 3.6, "900 K": 6.4}, "doping_at_that_power_factor_per_cm3": {"300 K": 3e+18, "600 K": 1e+19, "900 K": 2e+19}, "seebeck_coefficient_at_that_power_factor_microvolt_per_K": {"300 K": -137, "600 K": -135, "900 K": -136}, "gap_of_these_bands_eV": 1.15}, "structure": {"cell": {"a": 4.493, "b": 9.017, "c": 6.305}, "sites": [["Cd", "1a", 0, 0, 0], ["Cd", "1b", 0, 0.5, 0.0561], ["Cd", "2h", 0.5, 0.2697, 0.4989], ["Te", "1c", 0.5, 0, 0.2673], ["Te", "2g", 0, 0.2628, 0.7653], ["S", "1d", 0.5, 0.5, 0.2623]], "relaxed_in": "r²SCAN+rVV10", "starting_structure": "a calculated one, made by putting other elements into a structure from the Materials Project or the Crystallography Open Database and relaxing it with the learned potential PET-OMat"}, "ground_state": {"method": "r²SCAN+rVV10", "program": "dft", "energy_above_hull_meV_per_atom": 21, "magnetic_order": "none"}, "notes_on_the_results": {"notes": ["The bands are r²SCAN's, corrected by a fit to HSE06's own levels at 38 k-points. Near the edges the fit misses a point that is left out of it by about 1 meV, on average.", "The bands have a gap of 1.15 eV, against a gap of 0.80 eV in r²SCAN with spin–orbit coupling.", "Within 0.3 eV of their bottom, the conduction bands have minima at Γ (one valley).", "The sums count the calculated bands' states within 1.2 eV of the band edges, with BoltzTraP2's limit on the Fermi function's argument (fd._FD_XMAX) set to 60. For the second set, our script finds the mean squared velocity at each energy in bins of 0.005 meV, on up to eight randomly shifted k-meshes.", "BoltzTraP2 interpolated the bands from 624 k-points that symmetry leaves distinct, and misses further points near the edges by about 1 meV. The crystal's lattice planes lie up to 9.0 Å apart, so each k-point near a band edge was put on a line of 16 across the zone, at right angles to those planes. As a check, the sums were repeated with lines of half as many, and with a Fourier series that is smoother from one line to the next, each time with other random shifts. That changes the given tables of Seebeck coefficients and conductivities by 1% or less, with a coefficient's size taken as at least 86 μV/K and at most 500.", "The undoped values hang on the gap, and the coefficient above all on the assumption that electrons and holes have the same relaxation time. At 600 and 900 K they hold only for a perfect crystal, since a real one's defects can outnumber so few carriers. At 300 K so few carriers cross the gap that they aren't given.", "A null Seebeck coefficient at one doping is where the Fermi level would lie over 0.5 eV beyond the gap, which wasn't calculated.", "The remaining notes are on the crystal's structure and ground state.", "Another structure of this formula, one from Alexandria in space group Pmn2_1, lies 7 meV per atom below the crystal."]}, "run_times": {"this_property": ["r²SCAN single point, 2 runs (8 atoms): 12 s (140 k-points) and 21 s (36 k-points) on 4 vCPUs (AMD EPYC).", "r²SCAN single point with band energies, 3 runs (8 atoms, 96 k-points): from 11 s (bands at 4 k-points) to 65 s (bands at 108 k-points) on 4 vCPUs, summing to 2.0 min.", "r²SCAN+SOC single point with band energies, 11 runs (8 atoms, 80 k-points): from 19 s (bands at 4 k-points) to 2.8 min (bands at 110 k-points) on 16 vCPUs, summing to 13 min.", "Gaussian-process model of a hybrid's correction to the bands, 3 runs: 1 s each on 4 vCPUs (AMD EPYC), summing to 3 s.", "HSE06+SOC single point with band energies, 2 runs (8 atoms, 18 k-points, light settings): 3.6 min (bands at 12 k-points) and 6.8 min (bands at 18 k-points) on 16 vCPUs (AMD EPYC).", "BoltzTraP2, band interpolation and Boltzmann transport, 3 runs (8 atoms, 10 bands): from 19 s (624 irreducible k-points) to 27 s (409 irreducible k-points) on 4 vCPUs (Intel Xeon), summing to 70 s.", "BoltzTraP2, band interpolation and search for valleys (8 atoms, 10 bands, 190 irreducible k-points): 10 s on 4 vCPUs (Intel Xeon).", "Together these used 6.4 vCPU-hours."]}}